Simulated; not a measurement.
{"formula": "CaGaF5", "space_group": "C2/c", "property": "relaxed structure and formation energy", "method": {"name": "r²SCAN", "program": "dft", "known_error": "On oxides and halides in our tests, it missed measured formation enthalpies by 0.07 eV per atom and volumes by 1% on average. Its competing phases and elements may have used any of our builds. Put on one zero, their energies agreed within 0.13 meV per atom in nine of ten, but about one magnetic run in fifty ended in another state."}, "notes": ["A learned potential took the relaxation's first steps, and DFT finished it. No distortion of lower symmetry was looked for, except any that an order of spins or orbitals brings, so the crystal may be unstable against one.", "The hull is built from a list of measured and predicted phases of these elements, in the same method. Most of those were relaxed by a learned potential and then loosely by DFT, which in a few left the potential's cell as it was.", "A label such as F1 counts that element's sites, in the structure's order.", "The formation energy is relative to fcc Ca, α-Ga and F₂ molecules.", "The gap of a halide in r²SCAN is typically 25 to 35% too narrow, by our tests."], "values": {"formation_energy_eV_per_atom": -3.481, "energy_above_hull_meV_per_atom": 0, "cohesive_energy_eV_per_atom": 4.81, "band_gap_eV": 6.97, "gap_is_direct": true, "least_direct_gap_eV": 6.97, "density_g_per_cm3": 3.48, "volume_Å3_per_atom": 13.96, "magnetic_order": "none", "dimensions_of_bonding": 3, "is_polar": false, "nearest_neighbours_Å": {"Ga–F": 1.84, "Ca–F": 2.21}, "neighbours": {"Ca": "7 F at 2.21 to 2.44 Å [distorted CaF₇ pentagonal bipyramid]", "Ga": "6 F (2 at 1.84, 2 at 1.89 and 2 at 1.95 Å) [GaF₆ octahedron, angles 84 to 96°]", "F1": "2 Ga at 1.95 Å (152° apart) and 1 Ca at 2.44 Å", "F2": "1 Ga at 1.89 Å and 2 Ca at 2.30 and 2.40 Å", "F3": "1 Ga at 1.84 Å and 1 Ca at 2.21 Å"}, "shortest_distances_of_other_pairs_Å": {"Ca–Ga": 3.48, "Ga–Ga": 3.78, "Ca–Ca": 3.82}, "lowest_mixture_of_other_formulas": [{"formula": "Ca2GaF7", "space_group": "Pnma", "share_of_atoms": 0.714, "formation_energy_eV_per_atom": -3.71, "structure_is_by_analogy": true}, {"formula": "GaF3", "space_group": "R-3c", "share_of_atoms": 0.286, "formation_energy_eV_per_atom": -2.903, "structure_is_from": "the Materials Project"}], "energy_above_that_mixture_meV_per_atom": -2}, "structure": {"cell": {"a": 8.915, "b": 6.408, "c": 7.56, "beta": 115.21}, "sites": [["Ca", "4e", 0, 0.4552, 0.25], ["Ga", "4a", 0, 0, 0], ["F", "4e", 0, 0.0739, 0.25], ["F", "8f", 0.0127, 0.2924, 0.9714], ["F", "8f", 0.2271, 0.0206, 0.6173]], "relaxed_in": "r²SCAN", "before_relaxation": {"source": "a calculated one, made by putting other elements into a structure from the Materials Project or the Crystallography Open Database and relaxing it with the learned potential PET-OMat", "space_group": "C2/c", "cell": {"a": 9.038, "b": 6.534, "c": 7.685, "beta": 115.3}, "sites": [["Ca", "4e", 0, 0.4572, 0.25], ["Ga", "4a", 0, 0, 0], ["F", "4e", 0, 0.0773, 0.25], ["F", "8f", 0.0105, 0.2928, 0.9704], ["F", "8f", 0.2281, 0.0179, 0.6164]]}}, "notes_on_the_results": {"notes": ["Through its 7 F, Ca shares edges with 2 Ca and 2 Ga, and corners with 4 Ga. Through its 6 F, Ga shares edges with 2 Ca, and corners with 4 Ca and 2 Ga (Ga–F–Ga 152°).", "Another structure of this formula, one built by analogy in space group P2_1/c, is level with the crystal, and its volume is about 2% smaller.", "The relaxed crystal is itself among the listed phases, one built by analogy.", "No moments survive from a start with parallel spins.", "The band gap is direct, at Γ."]}, "run_times": {"relaxation_and_ground_state": ["r²SCAN single point (14 atoms, 63 k-points, spin-polarised): 20 s on 4 vCPUs (AMD EPYC).", "r²SCAN single point (14 atoms, 245 k-points): 8 s on 16 vCPUs (AMD EPYC).", "r²SCAN relaxation (14 atoms, 63 k-points, 5 steps): 7 s on 16 vCPUs (AMD EPYC).", "r²SCAN single point with band energies (14 atoms, 60 k-points, bands at 108 k-points): 9 s on 16 vCPUs (AMD EPYC).", "r²SCAN single point with band energies (14 atoms, 60 k-points, bands at 5 k-points): 12 s on 4 vCPUs (AMD EPYC).", "Together these used 8.5 vCPU-minutes."]}}